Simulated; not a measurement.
{"formula": "RbTcO2F4", "space_group": "P-42_1m", "property": "spin–orbit splittings at the band edges", "method": {"name": "r²SCAN with spin–orbit coupling", "program": "dft", "known_error": "In our tests on 11 semiconductors with no atom heavier than tellurium, r²SCAN's split-off energies were typically 5% under the measured ones (in Carrier and Wei, arXiv:cond-mat/0403409), while its gaps are usually too narrow, and its spin splittings have had only one test against measurement (Sakano et al., arXiv:1205.3005)."}, "notes": ["The bands, and so the gap, were made self-consistent with spin–orbit coupling, with no atom moved.", "Coordinates of k are in the reciprocal axes of the conventional cell.", "The remaining notes are on the crystal's structure and ground state.", "The gap of a halide in r²SCAN+rVV10 is typically 25 to 35% too narrow, by our tests."], "values": {"r²SCAN_gap_without_the_coupling_eV": 2.93, "r²SCAN_gap_with_the_coupling_eV": 2.92, "valence_top_at": "Z", "conduction_bottom_at": "near k = (0.42, 0.42, 0)", "valence_spin_splitting_meV": 0, "conduction_spin_splitting_meV": 8}, "structure": {"cell": {"a": 5.602, "c": 9.57}, "sites": [["Rb", "2c", 0, 0.5, 0.109], ["Tc", "2c", 0, 0.5, 0.6843], ["O", "4e", 0.1657, 0.6657, 0.5772], ["F", "4e", 0.157, 0.657, 0.848], ["F", "4e", 0.2667, 0.7667, 0.2848]], "relaxed_in": "r²SCAN+rVV10", "starting_structure": "a guess, made by putting other elements into another crystal's structure, and relaxing or resizing it with learned potentials"}, "ground_state": {"method": "r²SCAN+rVV10", "program": "dft", "energy_above_hull_meV_per_atom": 12, "magnetic_order": "none"}, "notes_on_the_results": {"notes": ["Without the coupling, neither edge is a threefold level that lies clear of the other bands, so no split-off energy is given.", "Spins at the valence edge: the band's two branches lie within 1 meV of each other. At Z the level is fourfold, or nearly, so no one linear coefficient describes it.", "Spins at the conduction edge: the band's two branches lie 8.3 meV apart. The edge lies 0.132 Å⁻¹ from M, where time reversal makes them meet, and 4.9 meV lower than the band there. At M the level is fourfold, or nearly, so no one linear coefficient describes it."]}, "run_times": {"this_property": ["r²SCAN single point, 2 runs (16 atoms): 11 s (36 k-points) and 27 s (128 k-points) on 4 vCPUs.", "r²SCAN single point with band energies, 2 runs (16 atoms, 36 k-points): 22 s (bands at 21 k-points) and 38 s (bands at 43 k-points) on 4 vCPUs (Intel Xeon).", "r²SCAN+SOC single point with band energies (16 atoms, 36 k-points, with a search for the band edges over many further k-points): 38 s on 16 vCPUs (AMD EPYC).", "Together these used 17 vCPU-minutes."]}}